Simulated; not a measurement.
{"formula": "NHS2O4Cl2", "space_group": "P2_1/c", "property": "electric field gradients and quadrupole couplings", "method": {"name": "r²SCAN+rVV10", "program": "dft", "known_error": "In our tests on 74 crystals, 83 quadrupole couplings of various elements lay typically 10% from the measured ones, and within 25% four times in five, though small ones can be far off."}, "notes": ["The gradients are for atoms at rest. Vzz is the tensor's principal value of largest size. A coupling is the size of eQVzz/h, for the isotope's tabulated quadrupole moment Q (Stone, IAEA, INDC(NDS)-0833, 2021). A site's number counts its element's sites in the structure's order.", "Our tests had no ²H, and no ¹⁴N in a molecule. Where water or a CH₃, NH₃ or NH₄ group turns, a measured coupling is an average, and can be far smaller.", "The remaining notes are on the crystal's structure and ground state.", "In a crystal of molecules, the gap in r²SCAN+rVV10 was typically 35 to 45% narrower than by G₀W₀ in our tests."], "values": {"sites": {"N": {"Vzz_1e21_V_per_m2": -11.0, "asymmetry": 0.45, "isotope": "14N", "quadrupole_coupling_size_MHz": 5.45, "highest_NQR_line_MHz": 4.7}, "H": {"Vzz_1e21_V_per_m2": 2.97, "asymmetry": 0.22, "isotope": "2H", "quadrupole_coupling_size_MHz": 0.205, "highest_NQR_line_MHz": 0.165}, "S1": {"Vzz_1e21_V_per_m2": -7.48, "asymmetry": 0.32, "isotope": "33S", "quadrupole_coupling_size_MHz": 12.6, "highest_NQR_line_MHz": 6.38}, "S2": {"Vzz_1e21_V_per_m2": -6.57, "asymmetry": 0.47, "isotope": "33S", "quadrupole_coupling_size_MHz": 11.0, "highest_NQR_line_MHz": 5.71}, "Cl1": {"Vzz_1e21_V_per_m2": 37.2, "asymmetry": 0.05, "Vzz_axis": "towards a neighbouring S", "isotope": "35Cl", "quadrupole_coupling_size_MHz": 73.4, "highest_NQR_line_MHz": 36.7}, "Cl2": {"Vzz_1e21_V_per_m2": 37.3, "asymmetry": 0.03, "Vzz_axis": "towards a neighbouring S", "isotope": "35Cl", "quadrupole_coupling_size_MHz": 73.6, "highest_NQR_line_MHz": 36.8}, "O1": {"Vzz_1e21_V_per_m2": 11.8, "asymmetry": 0.02, "isotope": "17O", "quadrupole_coupling_size_MHz": 7.28, "highest_NQR_line_MHz": 2.18}, "O2": {"Vzz_1e21_V_per_m2": 11.6, "asymmetry": 0.03, "isotope": "17O", "quadrupole_coupling_size_MHz": 7.15, "highest_NQR_line_MHz": 2.14}, "O3": {"Vzz_1e21_V_per_m2": 12.1, "asymmetry": 0.08, "isotope": "17O", "quadrupole_coupling_size_MHz": 7.51, "highest_NQR_line_MHz": 2.25}, "O4": {"Vzz_1e21_V_per_m2": 11.7, "asymmetry": 0.09, "isotope": "17O", "quadrupole_coupling_size_MHz": 7.25, "highest_NQR_line_MHz": 2.17}}}, "structure": {"cell": {"a": 7.618, "b": 9.761, "c": 9.172, "beta": 110.3}, "sites": [["N", "4e", 0.1175, 0.2406, 0.2536], ["H", "4e", 0.1391, 0.2211, 0.3687], ["S", "4e", 0.0848, 0.6881, 0.3733], ["S", "4e", 0.3061, 0.2231, 0.7134], ["Cl", "4e", 0.24, 0.6394, 0.9072], ["Cl", "4e", 0.4045, 0.093, 0.1808], ["O", "4e", 0.0578, 0.6581, 0.5159], ["O", "4e", 0.1598, 0.5925, 0.294], ["O", "4e", 0.2519, 0.152, 0.5683], ["O", "4e", 0.4359, 0.1662, 0.8513]], "relaxed_in": "r²SCAN+rVV10", "starting_structure": "a measured one from the Crystallography Open Database"}, "ground_state": {"method": "r²SCAN+rVV10", "program": "dft", "energy_above_hull_meV_per_atom": 94, "magnetic_order": "none"}, "notes_on_the_results": {"notes": ["By Löwdin's projections, Cl1's p orbital along the axis of Vzz holds 1.32 electrons, and the two across it 1.94 each on average; Cl2's p orbital along the axis of Vzz holds 1.30 electrons, and the two across it 1.93 each on average. These counts move charge from anions to cations, so they compare only between sites with like neighbours, and to about 0.03 electron. In our tests such counts followed large changes of a gradient, but not always those of about 10%."]}, "run_times": {"this_property": ["r²SCAN+rVV10 single point with electric field gradients (40 atoms, 72 k-points): 29 s on 16 vCPUs (Intel Xeon).", "r²SCAN+rVV10 single point (40 atoms, 72 k-points): 60 s on 16 vCPUs (Intel Xeon).", "Together these used 24 vCPU-minutes."]}}